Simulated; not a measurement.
{"formula": "Rb2YPuO4", "space_group": "P2/m", "property": "magnetic ground state among collinear orders", "method": {"name": "r²SCAN", "program": "dft", "known_error": "On compounds of Ce, Yb and the actinides in our tests, it told rightly whether a magnet has a net moment or is an antiferromagnet in 29 of 41, and gave moments to 30 of 43 that have no magnetic order."}, "notes": ["The moments are spins alone, and a site's is that within a sphere whose radius is about 0.4 of its atom's shortest bond.", "A label such as O2 counts that element's sites, in the structure's order.", "The values with spin–orbit coupling rest on a further run, with no atom moved and the spins started along c. All the others leave it out. A small change in an actinide's spin doesn't show that the coupling matters little.", "A partly filled 5f shell has several states in r²SCAN, and a calculation can end in one that is up to 0.1 eV per atom above the lowest, with another gap and another ranking of the magnetic orders.", "The moments on plutonium are the spins alone, without the orbital moment, which opposes the spin and is usually as large or larger. The real moments on plutonium, and their order, may be quite different, or they may vanish. With five 5f electrons plutonium's real moment is about 1 μB at most, and with six it is zero, so a larger spin here doesn't mean a larger real moment.", "The fillings of the 5f orbitals in these states weren't compared, so some of the difference between them may not be a coupling of the spins.", "r²SCAN puts the filled 5f levels of plutonium too high and the empty ones too low, so the real gap may be much wider than r²SCAN's, as it was by 1.5 to 2 eV in our tests of three dioxides.", "With spin–orbit coupling a gap in r²SCAN is usually too narrow, so it needn't be nearer the real one than the gap without."], "caution": "Some of these results are doubtful; see the notes after them.", "values": {"magnetic_order": "antiferromagnetic", "kind_of_order_is_decided_in_this_method": true, "net_moment_μB_per_formula_unit": 0.0, "site_moments_μB": {"Pu": [4.38, -4.38], "O2": [0.03, -0.03, 0.0]}, "with_spin_orbit": {"sizes_of_spin_moments_μB": {"Pu": 4.21}}, "without_it_on_the_same_k_points": {"sizes_of_spin_moments_μB": {"Pu": 4.38}}, "list_of_orders": [{"order": "the ground state's order (spins opposed in half of the Pu–Pu pairs at 3.56 Å, none at 6.14 Å and none at 6.82 Å)", "energy_meV_per_magnetic_atom": -13.7}, {"order": "spins opposed in half of the Pu–Pu pairs at 3.56 Å, half at 6.14 Å and all at 6.82 Å", "energy_meV_per_magnetic_atom": -12.1}, {"order": "spins opposed in half of the Pu–Pu pairs at 3.56 Å, all at 6.14 Å and half at 6.82 Å", "energy_meV_per_magnetic_atom": -12.1}, {"order": "spins opposed in half of the Pu–Pu pairs at 3.56 Å, half at 6.14 Å and half at 6.82 Å", "energy_meV_per_magnetic_atom": -12.1}, {"order": "spins opposed in all of the Pu–Pu pairs at 3.56 Å, all at 6.14 Å and all at 6.82 Å", "energy_meV_per_magnetic_atom": -3.1}, {"order": "parallel spins", "energy_meV_per_magnetic_atom": 0}]}, "structure": {"cell": {"a": 6.183, "b": 3.536, "c": 6.828, "beta": 107.58}, "sites": [["Rb", "1a", 0, 0, 0], ["Rb", "1e", 0.5, 0.5, 0], ["Y", "1f", 0, 0.5, 0.5], ["Pu", "1g", 0.5, 0, 0.5], ["O", "2m", 0.2184, 0, 0.6771], ["O", "2n", 0.2652, 0.5, 0.3219]], "relaxed_in": "r²SCAN", "starting_structure": "a calculated one from the Alexandria database"}, "ground_state": {"method": "r²SCAN", "program": "dft", "energy_above_hull_meV_per_atom": 15}, "notes_on_the_results": {"notes": ["By their coarse meshes of k-points, the list's energies can be several meV off.", "Spins are opposed in half of the Pu–Pu pairs at 3.54 Å. The spins form (010) layers 3.5 Å apart, two up and two down.", "This is the lowest state found from 12 collinear starts. The list's distances and energies, per Pu, are from rougher runs with fewer k-points, on the structure relaxed from parallel spins. With the two compared states relaxed and with the full k-points, this state lies 21 meV per Pu below parallel spins. The list leaves out further states, from −3.0 up.", "The ground state's band edges weren't searched for again with spin–orbit coupling, so its gap with that may be too wide."]}}